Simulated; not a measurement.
{"formula": "La6Sn2BiTe3", "space_group": "C2/m", "property": "electric field gradients and quadrupole couplings", "method": {"name": "r²SCAN+rVV10", "program": "dft", "known_error": "In our tests on 74 crystals, 83 quadrupole couplings of various elements lay typically 10% from the measured ones, and within 25% four times in five, though small ones can be far off."}, "notes": ["The gradients are for atoms at rest. Vzz is the tensor's principal value of largest size. A coupling is the size of eQVzz/h, for the isotope's tabulated quadrupole moment Q (Stone, IAEA, INDC(NDS)-0833, 2021, and for Bi arXiv:2503.19488). A site's number counts its element's sites in the structure's order. The gradients are calculated with harder PAW data than usual, which can change the gradients at elements other than Bi by about a tenth.", "Spin–orbit coupling is left out, which can move the gradients at and beside Sn, Bi and Te. In our tests it moved some heavy elements' by next to nothing, and Bi's in Bi₂Se₃ by over half."], "caution": "Some of these results are doubtful; see the notes after them.", "structure": {"cell": {"a": 20.15, "b": 4.635, "c": 9.244, "beta": 102.98}, "sites": [["La", "4i", 0.1668, 0, 0.0923], ["La", "4i", 0.1694, 0, 0.5772], ["La", "4i", 0.4962, 0, 0.7501], ["Sn", "4i", 0.3337, 0, 0.6675], ["Bi", "2a", 0, 0, 0], ["Te", "2c", 0, 0, 0.5], ["Te", "4i", 0.3349, 0, 0.1664]], "relaxed_in": "r²SCAN+rVV10", "starting_structure": "a calculated one from the Alexandria database"}, "values": {"sites": {"La1": {"Vzz_1e21_V_per_m2": 2.14, "asymmetry": 0.27, "isotope": "139La", "quadrupole_coupling_size_MHz": 10.7, "highest_NQR_line_MHz": 2.27}, "La2": {"Vzz_1e21_V_per_m2": 0.71, "asymmetry": 0.22, "isotope": "139La", "quadrupole_coupling_size_MHz": 3.54, "highest_NQR_line_MHz": 0.755}, "La3": {"Vzz_1e21_V_per_m2": -2.54, "asymmetry": 0.1, "isotope": "139La", "quadrupole_coupling_size_MHz": 12.7, "highest_NQR_line_MHz": 2.71}, "Sn": {"Vzz_1e21_V_per_m2": 1.7, "asymmetry": 0.12}, "Bi": {"Vzz_1e21_V_per_m2": 5.34, "asymmetry": 0.52, "Vzz_axis": "at 55° to its shortest bond (to La)", "isotope": "209Bi", "quadrupole_coupling_size_MHz": 54.5, "highest_NQR_line_MHz": 8.88}, "Te1": {"Vzz_1e21_V_per_m2": -2.96, "asymmetry": 0.14}, "Te2": {"Vzz_1e21_V_per_m2": -2.98, "asymmetry": 0.16}}}, "ground_state": {"method": "r²SCAN+rVV10", "program": "dft", "energy_above_hull_meV_per_atom": 7, "magnetic_order": "none"}, "notes_on_the_results": {"notes": ["At Bi, a coarser mesh of k-points changes the gradient by 8%.", "By Löwdin's projections, Bi's p orbital along the axis of Vzz holds 1.29 electrons, and the two across it 1.28 each on average. These counts move charge from anions to cations, so they compare only between sites with like neighbours, and to about 0.03 electron. In our tests an imbalance of under 0.2 electron followed the gradient poorly.", "At La1, La2, La3, Sn, Te1 and Te2, a coarser mesh of k-points may change the gradient by up to a quarter, or by 0.04 × 10²¹ V/m² where it is small."]}, "run_times": {"this_property": ["r²SCAN+rVV10 single point with electric field gradients, 2 runs (12 atoms, 800 eV cutoff): 67 s (240 k-points) and 75 s (540 k-points) on 16 vCPUs (AMD EPYC).", "r²SCAN+rVV10 single point (12 atoms, 240 k-points): 27 s on 16 vCPUs (AMD EPYC).", "Together these used 45 vCPU-minutes."]}}